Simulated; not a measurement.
{"formula": "GaVO4", "space_group": "C2/m", "property": "point defect", "of": {"defect": "interstitial V"}, "method": {"name": "r²SCAN supercell at one k-point, searched from several starting structures in PBEsol, corrected for its size, and set against HSE06's band edges", "program": "VASP 6.6.1, with our DFT code for the band edges and the permittivity, and pydefect 0.10.1 for the correction"}, "notes": ["Charges from +5 to −1 were calculated, in a supercell of 96 atoms whose images lie 9.8 Å apart. There, at one mean-value k-point, away from Γ, VASP relaxed 27 defect structures with PBEsol, and then, with r²SCAN, the best at each charge that the defect held. A relaxation stops, often at its first step in the second functional, once it is predicted to gain under 4 meV more in the first or 8 meV in the second, and that gain is counted. One that runs out of steps may have up to 50 meV left. The size correction (after Kumagai and Oba) uses a static permittivity of 16 to 75 by axis.", "The remaining notes are on the crystal's structure and ground state.", "In our tests on thirteen oxides of pentavalent V, the gap in r²SCAN was from 13% narrower than the measured one to 30% wider, and more often wider."], "caution": "Some of these results are doubtful; see the notes after them.", "structure": {"cell": {"a": 12.028, "b": 3.615, "c": 6.548, "beta": 107.58}, "sites": [["Ga", "4i", 0.1991, 0, 0.3076], ["V", "4i", 0.0996, 0, 0.7348], ["O", "4i", 0.0488, 0, 0.3491], ["O", "4i", 0.1366, 0, 0.9978], ["O", "4i", 0.2557, 0, 0.6515], ["O", "4i", 0.3712, 0, 0.3046]], "relaxed_in": "r²SCAN", "starting_structure": "a calculated one from the Alexandria database"}, "values": {"host_band_gap_eV": 3.71, "stable_charges": [5, 4, 3, 2, 1, 0, -1], "further_charges_may_be_stable": true, "transition_levels": [{"charges": "+5/+4", "above_valence_band_eV": 1.16, "below_conduction_band_eV": 2.55}, {"charges": "+4/+3", "above_valence_band_eV": 1.38, "below_conduction_band_eV": 2.33}, {"charges": "+3/+2", "above_valence_band_eV": null, "below_conduction_band_eV": null}, {"charges": "+2/+1", "above_valence_band_eV": null, "below_conduction_band_eV": null}, {"charges": "+1/0", "above_valence_band_eV": 2.84, "below_conduction_band_eV": 0.87}, {"charges": "0/-1", "above_valence_band_eV": 3.06, "below_conduction_band_eV": 0.65}], "formation_energy_with_fermi_level_at_valence_band_top_eV": {"+5": -6.66, "+4": -5.5, "+3": -4.13, "+2": null, "+1": 0.85, "0": 3.69, "-1": 6.75}, "formation_energy_with_fermi_level_in_mid_gap_eV": 1.44, "growth_for_these_energies": {"favours_the_defect": "most", "chemical_potentials_from_elements_at_0_K_eV": {"V": -5.1}, "in_equilibrium_with": ["the phases into which the crystal would decompose, in its place", "solid Ga₂O₃ from the Materials Project", "solid GaV₃O₉ from Alexandria", "solid V₆O₁₃ from the Materials Project"]}, "opposite_growth": {"chemical_potentials_from_elements_at_0_K_eV": {"V": -5.93}, "in_equilibrium_with": ["the phases into which the crystal would decompose, in its place", "O₂ gas at 1000 K and 1 bar", "solid Ga₂O₃ from the Materials Project", "solid GaV₃O₉ from Alexandria"], "adds_to_formation_energy_eV": 0.83}, "unpaired_electrons": {"+5": 0, "+4": 1, "+3": 2, "+2": 3, "+1": null, "0": 5, "-1": 4}, "capture_of_a_carrier": {"charge_before": 4, "captures": "electron", "zero_phonon_line_eV": 2.33, "relaxation_energy_eV": 0.73, "mean_phonon_energy_meV": 66, "huang_rhys_factor": 10.9, "classical_barrier_to_nonradiative_capture_eV": 0.89, "emission_peak_if_radiative_eV": 1.61, "emission_width_at_300_K_eV": 0.56}}, "ground_state": {"method": "r²SCAN", "program": "our DFT code", "energy_above_hull_meV_per_atom": 24, "magnetic_order": "none"}, "notes_on_the_results": {"notes": ["Aligned by the mean electrostatic potential, HSE06's valence-band top lies 0.69 eV below r²SCAN's, and its conduction-band bottom 0.50 eV above r²SCAN's, whose gap is 2.53 eV with the supercell's settings. Unless it is said below, a deep level stays put while those edges move, so its depth changes by that edge's shift.", "It isn't clear whether one of its orbitals shifts with a band edge from r²SCAN to HSE06, which leaves its level (+3/+2) and its level (+2/+1) unsettled.", "At a charge of +3, with two unpaired electrons and 82% of the atoms' spin on one V, it has 6 O at 2.07 Å. At a charge of +2, with three unpaired electrons and 50% of the atoms' spin on one V, it has 6 O at 2.06 to 2.09 Å. At a charge of +4, with one unpaired electron and 73% of the atoms' spin on one V, it has 6 O at 1.97 to 2.01 Å. At a charge of +1, with four unpaired electrons and 61% of the atoms' spin on two V, it has 6 O at 1.99 to 2.19 Å. At a charge of +5, it has 6 O at 1.89 to 1.98 Å.", "These energies put the crystal 9 meV per atom above its competing phases of other formulas, which is within the functional's error, so it is taken as level with them, which narrows the chemical potentials' range or fixes them. From its element at 0 K, whatever else that would form, it costs 5.10 eV less.", "At a charge of +4 the defect can capture an electron from the conduction-band bottom, which frees 2.33 eV. The atoms then move, by 1.4 amu^½ Å in mass-weighted distance, and give 0.73 eV to phonons, so the emission peaks at 1.61 eV. Of that relaxation, 0.26 eV is the correction for the cell's size, mostly for the ions' polarisation beyond it. The motion and its forces are only those within the cell. By the forces that set off that motion, the phonons' mean energy is 66 meV, and so the Huang–Rhys factor is 11. That makes the band 0.52 eV wide at half its height in the cold, and 0.56 eV at 300 K. The two states' parabolas cross 0.89 eV up, which is the classical barrier to capture without light. Any error in HSE06's gap passes into these energies. Stiff modes rule the phonons' mean energy, so the Huang–Rhys factor is a lower bound. This isn't the light of a transition within V's own d or f shells, which wasn't calculated. The electron is taken from its band's edge, though by this method it first traps itself in this crystal, by 0.50 eV, which would lower the zero-phonon line by as much. In our tests in GaN, this method's emission peaks were 0.15 to 0.9 eV too low.", "Where V has a partly filled d or f shell, its levels are less sure, since r²SCAN misplaces such a shell. The spin isn't settled, since with two unpaired electrons the charge of +1 lies only about 0.09 eV higher than with four. At a charge of +5 the correction for the cell's size is 1.8 eV. It takes the charge as a point, and hasn't been tested here at so high a charge, so what rests on that state is less sure than usual.", "These numbers aren't settled, and are only for information. With the Fermi level at the valence-band top, the formation energy came out at −1.64 eV at a charge of +2. Counted from the valence-band top, the runs put the level (+3/+2) at 2.49 eV and the level (+2/+1) at 2.49 eV.", "O₂ is taken as no richer than at 1000 K and 1 bar, and all else is at 0 K. With the Fermi level less than 1.38 eV above the valence-band top its energy is below zero, so it would form until it had pushed the Fermi level back.", "The size correction reaches 1.8 eV, so the energy at a charge of +5 is less sure. The charges +4 and 0 are stable by 0.11 eV at most, which is within this method's error, so they may not all be stable. Its structure at a charge of 0 and −1 isn't described here, and may differ by bonds that are broken or made. Only its likeliest places were calculated, so a lower one may have been missed. Only the nearest neighbours are listed, so longer bonds may be left out. In such a compound of V, HSE06's gap may be too wide as well as too narrow, and the levels' depths err with it. The edges' error also passes into the formation energies of charged states, and of those with a shallow or localised carrier.", "The remaining notes are on the crystal's structure and ground state.", "The crystal lies 24 meV per atom above another structure of this formula, one built by analogy with a form of InVO₄, in space group Cmcm."], "on_the_method": {"known_error": "This sort of defect wasn't checked systematically, but donors' levels deeper than 0.1 eV were 0.4 eV from measured ones on average, and anion vacancies' 0.6 eV; formation energies were 0.5 eV off for Schottky and Frenkel pairs, nearly all in halides, and a like calculation of neutral oxygen vacancies was 0.8 eV off."}}, "run_times": {"this_property": ["Our DFT code, r²SCAN single point (12 atoms, 80 k-points): 9 s on 4 vCPUs (Intel Xeon).", "Our DFT code, HSE06 single point with band energies (12 atoms, 80 k-points, bands at 7 k-points): 1.8 min on 16 vCPUs (Intel Xeon).", "Our DFT code, r²SCAN single point with band energies (12 atoms, 196 k-points, bands at 4 k-points): 8 s on 4 vCPUs (Intel Xeon).", "Our DFT code, r²SCAN DFPT Γ-point phonons, permittivity and Born charges with their ground state (12 atoms, 108 k-points, further k-points of its own for the field's response): 27 s on 16 vCPUs (AMD EPYC).", "pydefect, finite-size charge corrections, 35 runs: 2 to 4 s each on 4 vCPUs, summing to 95 s.", "Its runs, timed or not, include those on the perfect crystal, and any on an element, but not those behind its hull of competing phases."]}}